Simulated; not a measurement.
{"material": "amorphous SiO₂/largely crystalline HfO₂ with an oxide layer of 50% Ce and 50% Ge", "family": "dipole layers between amorphous silica and largely crystalline hafnia", "design": {"dopant": "Ge", "codopant": "Ce", "share": 50}, "added_cations_1e14_per_cm2": {"Ce": 3.63, "Ge": 3.63}, "method": "Learned potentials made this structure. NEP89 quenched the two films, and PET-MAD relaxed them, and then, with every mass set to 25 u, melted the middle of the stack at 5000 K, held it at 3200 K for 4.5 ps, cooled it to 1400 K in 9 ps and then to 100 K, and relaxed it. r²SCAN at 500 eV (PAW, Γ point, dipole correction) then relaxed it for up to 12 steps, towards 0.12 eV/Å. Atoms tagged 0 stayed where the potentials put them, and those tagged 2 moved as one body. The undoped stacks' and crystalline oxides' values were calculated beforehand in the DFT code, with the same PAW files. A threshold shift is the vacuum step of a blank, which is the same stack with a layer of HfO₂, less this stack's.", "check_against_measurements": "This method missed its check: for six elements, differences between mean shifts were 0.32 V off, where 0.25 was allowed and predicting no change gives 0.44. That supports a large change's direction, and not its size. The other quantities are unchecked. No measured shift was compared for Ce. No measured shift was compared for Ge.", "limits": "There is no silicon channel, gate metal or fixed charge, and the layer was put at the interface by hand. The potentials have no explicit long-range electrostatics. PET-MAD's energies favour large dipoles more than r²SCAN's do, so it probably exaggerates differences between layers. The slab's free faces can set its gap. The melt's height is fixed by an assumed volume for each oxide, which the added thickness mostly repeats.", "note": "This is one small glass. Its step scatters from glass to glass by 0.6 to 1.2 V, depending on the layer, so only the mean of many is a prediction. A state's shares are as the DFT code divides it among the atoms, and another division would give other shares.", "zero_of_the_shifts": "The blank only adds HfO₂ to HfO₂, which should shift nothing, yet its vacuum step lies 0.26 ± 0.05 V from that of the stack with no layer, for an unknown cause. So the zero of these shifts is unsure by about that much, and those from the blank were mostly more negative than the measured ones.", "threshold_shift_of_all_cells_V": {"mean": -0.392, "standard_error": 0.061, "cells": 122, "mean_from_the_stack_with_no_layer": -0.126}, "r2SCAN": {"vacuum_step_hafnia_less_silica_eV": -2.417, "slab_gap_eV": 1.144, "highest_filled_state_shares": {"Si": 0.0, "O": 0.93, "Hf": 0.01, "Ge": 0.01, "Ce": 0.04}, "lowest_empty_state_shares": {"Si": 0.0, "O": 0.03, "Hf": 0.0, "Ge": 0.0, "Ce": 0.96}, "threshold_shift_V": 0.485, "largest_force_left_eV_per_angstrom": 0.138, "dopants": {"Ce": {"effective_coordination_number": 4.6, "oxygen_bond_angstrom": 2.221, "share_of_its_oxygens_on_Si": 0.25, "share_of_its_oxygens_on_Hf": 0.65}, "Ge": {"effective_coordination_number": 4.35, "oxygen_bond_angstrom": 1.798, "share_of_its_oxygens_on_Si": 0.31, "share_of_its_oxygens_on_Hf": 0.56}}, "Si_O_Si_bridges": 42, "oxygens_on_one_Si": 12, "O_O_bonds": 0}, "structure_from_the_learned_potentials": {"cell_angstrom": [10.5, 10.5, 29.0], "elements": "Si O O O O Si Si O O O Si O Si O O Si Si O Si Si O O O O O O O Si O O Si O O O O O O O Si O Si Si O O Si O Si O O O O Si O O O O Si O O O Si O O Si O O Si O O Si Si Si O Hf Hf O O O O O O O O Hf O Hf O O O O O Hf O Hf O Hf O O O O O Hf Hf O O Hf Hf O O O O O Hf Hf O O O O Hf Hf O O O O Hf Hf O O O O Hf Hf O O Hf Hf O Hf Hf O O O Hf O O O Ge O O Ce Ge O O O O O Ge Ce O Ce Ge O O O Ce O O O", "tags": "000001011011011100101010101100101100001101100101011011011110000110100100221222121111112221212121122121112212111222111122122112111222222112212211111111111111111111111111", "positions_angstrom": [[2.89, 8.423, 5.641], [7.888, 6.806, 5.989], [8.286, 2.009, 6.967], [9.665, 8.575, 5.493], [4.387, 8.602, 5.066], [6.685, 2.037, 17.325], [6.776, 9.222, 8.522], [4.205, 3.568, 9.502], [9.889, 1.53, 14.84], [8.072, 8.752, 7.659], [0.674, 9.594, 12.008], [0.182, 5.066, 10.206], [1.938, 3.24, 6.708], [6.865, 10.425, 9.59], [7.232, 7.977, 12.01], [9.179, 5.476, 9.768], [1.843, 8.073, 8.182], [3.144, 2.26, 6.228], [8.79, 7.426, 11.97], [1.388, 6.0, 6.183], [5.879, 2.014, 10.478], [4.971, 0.527, 5.476], [2.241, 9.122, 11.964], [1.742, 9.541, 5.284], [8.284, 4.318, 10.456], [8.966, 5.626, 8.177], [8.949, 6.932, 10.434], [0.71, 0.562, 14.756], [0.643, 9.047, 7.641], [0.4, 2.81, 6.404], [0.54, 1.296, 9.94], [2.182, 4.626, 5.945], [4.525, 7.854, 11.354], [8.76, 6.153, 13.042], [7.006, 9.18, 5.231], [5.868, 2.868, 5.92], [1.496, 6.551, 7.714], [10.315, 5.756, 5.885], [3.387, 8.882, 10.835], [6.343, 7.94, 9.466], [8.16, 8.385, 6.064], [5.757, 0.357, 10.736], [6.096, 0.05, 12.265], [10.125, 0.452, 6.013], [8.85, 5.644, 6.554], [2.166, 1.556, 9.823], [0.329, 9.528, 6.103], [2.409, 8.266, 9.663], [4.987, 1.571, 7.98], [10.482, 2.499, 10.897], [0.329, 4.369, 12.847], [9.874, 1.693, 6.985], [0.289, 10.354, 10.615], [4.278, 10.213, 10.403], [2.157, 7.042, 5.206], [6.085, 5.776, 11.128], [6.044, 7.376, 10.973], [2.205, 3.858, 11.036], [10.024, 8.449, 12.253], [5.635, 9.435, 7.396], [4.702, 1.822, 6.387], [6.578, 3.609, 8.282], [3.113, 8.473, 7.258], [0.605, 3.961, 11.317], [0.146, 6.702, 14.926], [1.97, 3.516, 8.293], [2.669, 3.114, 9.685], [10.328, 1.296, 8.47], [8.047, 4.34, 6.09], [5.468, 2.7, 9.042], [7.188, 3.207, 6.812], [5.518, 9.542, 5.782], [3.462, 2.148, 22.107], [10.461, 0.678, 23.5], [2.52, 7.516, 18.692], [6.957, 2.148, 22.111], [5.206, 4.635, 23.876], [5.212, 7.077, 23.927], [6.553, 0.48, 17.781], [5.213, 9.885, 23.873], [0.15, 4.58, 18.381], [6.156, 7.708, 17.203], [3.73, 4.537, 15.507], [6.916, 0.484, 19.869], [8.606, 6.796, 16.887], [3.844, 1.361, 16.01], [10.458, 4.676, 21.92], [10.456, 7.399, 22.114], [10.467, 9.927, 21.915], [9.082, 9.278, 17.849], [1.714, 9.882, 23.871], [9.947, 8.202, 16.141], [3.459, 4.677, 21.921], [5.055, 9.367, 17.587], [10.459, 2.151, 22.113], [7.026, 4.305, 19.819], [1.185, 0.742, 19.416], [3.46, 7.397, 22.117], [8.707, 4.636, 23.875], [3.6, 0.469, 17.841], [6.964, 7.395, 22.108], [3.27, 4.438, 19.667], [7.782, 7.83, 18.443], [1.683, 8.842, 20.274], [1.714, 1.824, 23.923], [3.462, 0.678, 23.498], [4.265, 6.246, 16.503], [8.706, 7.08, 23.934], [7.832, 6.004, 19.371], [7.168, 2.616, 18.754], [2.138, 6.101, 16.984], [3.466, 9.922, 21.916], [6.96, 5.929, 23.504], [8.708, 3.266, 22.402], [5.159, 7.087, 14.886], [6.486, 9.129, 19.354], [3.976, 8.886, 19.35], [5.027, 0.916, 20.221], [6.958, 0.68, 23.502], [8.709, 8.515, 22.399], [6.182, 4.674, 13.872], [1.707, 4.632, 23.875], [8.714, 9.888, 23.867], [8.874, 3.59, 20.333], [10.418, 2.372, 19.376], [1.709, 8.513, 22.399], [1.899, 6.005, 19.989], [0.518, 7.818, 18.303], [5.239, 2.672, 16.946], [5.207, 1.829, 23.93], [5.209, 3.268, 22.402], [5.212, 8.514, 22.4], [1.703, 7.074, 23.929], [6.96, 9.925, 21.919], [10.455, 5.928, 23.505], [3.192, 0.14, 19.839], [5.13, 3.764, 20.269], [1.71, 3.266, 22.4], [3.457, 5.927, 23.507], [8.297, 8.686, 15.022], [8.708, 1.828, 23.929], [6.961, 4.673, 21.92], [10.335, 9.597, 19.491], [2.108, 1.292, 15.123], [9.038, 0.785, 19.86], [0.622, 3.932, 15.662], [1.458, 4.505, 17.081], [9.934, 2.309, 17.498], [0.57, 9.762, 15.689], [6.896, 0.676, 14.153], [10.075, 5.272, 14.153], [5.111, 2.253, 14.514], [6.096, 5.091, 16.44], [1.621, 3.265, 20.339], [4.118, 5.981, 18.652], [0.627, 0.149, 13.195], [9.505, 2.883, 15.876], [7.126, 6.79, 15.129], [5.077, 10.352, 15.674], [10.236, 5.962, 19.901], [5.351, 3.889, 15.267], [8.978, 8.256, 20.278], [3.522, 8.15, 16.989], [2.628, 3.512, 17.943], [6.923, 4.012, 12.024], [7.669, 2.225, 16.058], [7.597, 2.169, 13.072], [8.813, 4.293, 14.948]]}, "structure_after_r2SCAN": {"cell_angstrom": [10.5, 10.5, 29.0], "elements": "Si O O O O Si Si O O O Si O Si O O Si Si O Si Si O O O O O O O Si O O Si O O O O O O O Si O Si Si O O Si O Si O O O O Si O O O O Si O O O Si O O Si O O Si O O Si Si Si O Hf Hf O O O O O O O O Hf O Hf O O O O O Hf O Hf O Hf O O O O O Hf Hf O O Hf Hf O O O O O Hf Hf O O O O Hf Hf O O O O Hf Hf O O O O Hf Hf O O Hf Hf O Hf Hf O O O Hf O O O Ge O O Ce Ge O O O O O Ge Ce O Ce Ge O O O Ce O O O", "tags": "000001011011011100101010101100101100001101100101011011011110000110100100221222121111112221212121122121112212111222111122122112111222222112212211111111111111111111111111", "positions_angstrom": [[2.89, 8.423, 5.641], [7.888, 6.806, 5.989], [8.286, 2.009, 6.967], [9.665, 8.575, 5.493], [4.387, 8.602, 5.066], [6.506, 2.6, 16.976], [6.776, 9.222, 8.522], [4.218, 3.588, 9.508], [9.797, 1.881, 14.638], [8.072, 8.752, 7.659], [0.602, 9.687, 11.953], [0.143, 5.177, 10.159], [1.938, 3.24, 6.708], [6.885, 10.424, 9.59], [7.134, 7.998, 11.959], [9.116, 5.521, 9.762], [1.843, 8.073, 8.182], [3.144, 2.26, 6.228], [8.719, 7.534, 11.831], [1.388, 6.0, 6.183], [5.878, 2.022, 10.457], [4.971, 0.527, 5.476], [2.181, 9.257, 11.962], [1.742, 9.541, 5.284], [8.227, 4.408, 10.516], [8.966, 5.626, 8.177], [8.846, 7.016, 10.318], [0.613, 0.894, 14.606], [0.643, 9.047, 7.641], [0.4, 2.81, 6.404], [0.537, 1.396, 9.929], [2.182, 4.626, 5.945], [4.442, 7.898, 11.372], [8.748, 6.351, 12.953], [7.006, 9.18, 5.231], [5.868, 2.868, 5.92], [1.496, 6.551, 7.714], [10.315, 5.756, 5.885], [3.34, 8.959, 10.847], [6.256, 7.967, 9.441], [8.16, 8.385, 6.064], [5.788, 0.376, 10.735], [6.213, 0.103, 12.248], [10.125, 0.452, 6.013], [8.85, 5.644, 6.554], [2.172, 1.618, 9.872], [0.329, 9.528, 6.103], [2.384, 8.327, 9.669], [4.987, 1.571, 7.98], [10.49, 2.619, 10.867], [0.301, 4.591, 12.767], [9.874, 1.693, 6.985], [0.252, 10.461, 10.585], [4.287, 10.262, 10.449], [2.157, 7.042, 5.206], [5.941, 5.802, 11.005], [5.934, 7.402, 10.928], [2.2, 3.985, 11.0], [9.952, 8.545, 12.095], [5.635, 9.435, 7.396], [4.702, 1.822, 6.387], [6.578, 3.609, 8.282], [3.113, 8.473, 7.258], [0.598, 4.098, 11.271], [-0.002, 7.136, 14.741], [1.97, 3.516, 8.293], [2.672, 3.171, 9.693], [10.328, 1.296, 8.47], [8.047, 4.34, 6.09], [5.461, 2.705, 9.024], [7.188, 3.207, 6.812], [5.518, 9.542, 5.782], [3.256, 2.85, 21.732], [10.255, 1.38, 23.125], [2.341, 8.182, 18.352], [6.751, 2.85, 21.737], [5.0, 5.337, 23.502], [5.006, 7.779, 23.553], [6.366, 1.072, 17.488], [5.007, 10.587, 23.498], [0.003, 5.195, 18.027], [5.979, 8.329, 16.888], [3.547, 5.287, 15.16], [6.713, 1.155, 19.558], [8.437, 7.389, 16.618], [3.789, 1.819, 15.456], [10.252, 5.378, 21.545], [10.25, 8.101, 21.74], [10.261, 10.629, 21.541], [8.883, 9.905, 17.502], [1.508, 10.584, 23.496], [9.878, 8.666, 15.91], [3.253, 5.379, 21.547], [4.895, 9.986, 17.28], [10.253, 2.853, 21.739], [6.826, 4.978, 19.414], [0.99, 1.421, 19.102], [3.254, 8.099, 21.742], [8.501, 5.338, 23.501], [3.465, 1.117, 17.429], [6.758, 8.097, 21.734], [3.103, 5.151, 19.333], [7.573, 8.495, 18.128], [1.442, 9.497, 19.883], [1.508, 2.526, 23.549], [3.256, 1.38, 23.124], [4.141, 6.931, 16.184], [8.5, 7.782, 23.56], [7.678, 6.681, 19.072], [6.954, 3.266, 18.375], [1.978, 6.776, 16.683], [3.26, 10.624, 21.542], [6.754, 6.631, 23.129], [8.502, 3.968, 22.027], [5.15, 7.649, 14.56], [6.279, 9.774, 19.064], [3.765, 9.57, 19.02], [4.824, 1.617, 19.854], [6.752, 1.382, 23.128], [8.503, 9.217, 22.025], [6.196, 5.159, 13.766], [1.501, 5.334, 23.501], [8.508, 10.59, 23.493], [8.656, 4.268, 19.959], [10.248, 3.053, 19.105], [1.503, 9.215, 22.025], [1.701, 6.686, 19.657], [0.269, 8.341, 17.992], [5.078, 3.202, 16.505], [5.001, 2.531, 23.555], [5.003, 3.97, 22.027], [5.006, 9.216, 22.026], [1.497, 7.776, 23.555], [6.754, 10.627, 21.544], [10.249, 6.63, 23.13], [3.012, 0.857, 19.41], [4.948, 4.453, 19.906], [1.504, 3.968, 22.025], [3.251, 6.629, 23.132], [8.301, 9.332, 14.698], [8.502, 2.53, 23.554], [6.755, 5.375, 21.546], [10.116, 10.296, 19.127], [2.003, 1.681, 14.681], [8.83, 1.444, 19.543], [0.587, 4.449, 15.354], [1.351, 5.15, 16.753], [9.829, 2.836, 17.235], [0.547, 10.274, 15.754], [7.213, 0.695, 14.057], [10.095, 5.577, 14.05], [4.758, 2.951, 14.066], [5.873, 5.672, 16.268], [1.443, 3.957, 19.984], [3.948, 6.718, 18.369], [0.396, 0.182, 13.179], [9.329, 3.251, 15.626], [7.05, 7.095, 14.807], [5.074, 10.851, 15.319], [10.056, 6.643, 19.506], [5.094, 4.471, 14.995], [8.786, 8.943, 19.924], [3.349, 8.808, 16.645], [2.548, 4.223, 17.63], [6.72, 4.06, 11.966], [7.563, 2.618, 15.769], [7.577, 2.348, 12.946], [8.723, 4.716, 14.843]]}, "run_times": ["melt and quench of 2 cells with the learned potential PET-MAD, 64 runs (168 atoms): 2,917 to 5,629 s each on 4 vCPUs (AMD EPYC, Intel Xeon).", "r²SCAN relaxation, 128 runs (168 atoms): 474 to 12,619 s each on 16 vCPUs (AMD EPYC, Intel Xeon).", "HSE06 single point, 4 runs (168 atoms): 518 to 1,249 s each on 16 vCPUs (AMD EPYC, Intel Xeon)."]}